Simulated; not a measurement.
{"formula": "InVF6", "space_group": "Fm-3m", "property": "electric field gradients and quadrupole couplings", "method": {"name": "r²SCAN+U (U = 1 eV on V)", "program": "dft", "known_error": "In our tests on 74 crystals, none a known magnet or with a U, 83 quadrupole couplings lay typically 10% from the measured ones, but small ones can be far off, and in four salts with nearly degenerate d orbitals Fe's Mössbauer splittings were mostly 1.6 to 3 times too large."}, "notes": ["The gradients are for atoms at rest. Vzz is the tensor's principal value of largest size. A coupling is the size of eQVzz/h, for the isotope's tabulated quadrupole moment Q (Stone, IAEA, INDC(NDS)-0833, 2021).", "Spin–orbit coupling is left out, which can move the gradients at and beside In. In our tests it moved some heavy elements' by next to nothing, and Bi's in Bi₂Se₃ by over half.", "The gradients are those of the magnetic state, whose order, uneven filling of the orbitals or slight distortion can give a site a gradient or an asymmetry that the structure's symmetry forbids. Where it makes a site's atoms differ, the largest is given. An NQR line leaves out the hyperfine field of that order, which would split it.", "The remaining notes are on the crystal's structure and ground state.", "In our tests on five chlorides and bromides, the gap in r²SCAN with a U was up to 1.5 eV too narrow. We have tested no fluoride, whose gap may be several eV too narrow.", "r²SCAN+U can choose the wrong magnetic order, or give one to a crystal that really has none."], "caution": "The crystal's structure or ground state is in some doubt; see the notes after the results.", "values": {"sites": {"In": {"Vzz_1e21_V_per_m2": 0.177, "asymmetry": 0.0, "isotope": "115In", "quadrupole_coupling_size_MHz": 3.3, "highest_NQR_line_MHz": 0.551}, "V": {"Vzz_1e21_V_per_m2": 8.16, "asymmetry": 0.0, "isotope": "51V", "quadrupole_coupling_size_MHz": 10.3, "highest_NQR_line_MHz": 2.2}, "F": {"Vzz_1e21_V_per_m2": 12.9, "asymmetry": 0.15, "Vzz_axis": "along ⟨100⟩ (along its bonds to In and V)"}}}, "structure": {"cell": {"a": 8.011}, "sites": [["In", "4a", 0, 0, 0], ["V", "4b", 0.5, 0.5, 0.5], ["F", "24e", 0.258, 0, 0]], "relaxed_in": "r²SCAN+U (U = 1 eV on V)", "starting_structure": "a calculated one from the Alexandria database"}, "ground_state": {"method": "r²SCAN+U", "program": "dft", "energy_above_hull_meV_per_atom": 24, "magnetic_order": "ferromagnetic", "kind_of_order_is_decided_in_this_method": false}, "notes_on_the_results": {"notes": ["Among the atoms of F, Vzz lies along 3 different directions.", "By Löwdin's projections, F's p orbital along the axis of Vzz holds 1.77 electrons, and the two across it 1.94 each on average. These counts move charge from anions to cations, so they compare only between sites with like neighbours, and to about 0.03 electron. In our tests an imbalance of under 0.2 electron followed the gradient poorly.", "The remaining notes are on the crystal's structure and ground state.", "The magnetic order is undecided, since the lowest states are too close to rank with confidence.", "The gap depends on the order: in r²SCAN+U and on the same k-points, another state, with opposed spins and no net moment, has a gap that is 0.10 eV wider.", "The electrons with a U may settle in several states, and this is the lowest that a search found in this cell."]}, "run_times": {"this_property": ["r²SCAN+U single point with electric field gradients (8 atoms, 400 k-points, spin-polarised): 38 s on 4 vCPUs (AMD EPYC).", "r²SCAN+U single point (8 atoms, 400 k-points, spin-polarised): 48 s on 4 vCPUs (AMD EPYC).", "Together these used 5.7 vCPU-minutes."]}}